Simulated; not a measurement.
{"formula": "C5H12N2O", "space_group": "C2/c", "property": "Bader charges", "method": {"name": "r²SCAN+rVV10, with Bader's analysis of the density", "program": "our DFT code", "known_error": "In our tests on over 100 crystals, our DFT code's and VASP's mean charges of an element differed by 0.01 e in the median, and by about 0.3 e at most, in perchlorates, where our DFT code's match a calculation with all the electrons."}, "notes": ["Sites are numbered by element in the order of the structure's list, and are given only where an element's atoms differ by 0.05 e or more.", "A Bader charge is not an oxidation state: in a salt it's usually smaller, and in an alloy it also counts how the atoms share the space.", "Our own script averages the atoms' charges, and gives any maximum of the density on a bond between two like atoms of a non-metal or metalloid to those atoms.", "The remaining notes are on the crystal's structure and ground state.", "In a crystal of molecules, the gap in r²SCAN+rVV10 was typically 35 to 45% narrower than by G₀W₀ in our tests."], "values": {"mean_charges_e": {"C": 0.65, "H": 0.04, "O": -1.27, "N": -1.25}, "charges_of_unlike_sites_e": {"C1": 1.92, "C2": 0.33, "C3": 0.34}, "mean_basin_volumes_Å3": {"C": 7.7, "H": 6.0, "O": 16.5, "N": 11.1}}, "structure": {"cell": {"a": 10.141, "b": 6.186, "c": 9.6, "beta": 95.9}, "sites": [["C", "4e", 0, 0.0165, 0.25], ["C", "8f", 0.0503, 0.3068, 0.6092], ["C", "8f", 0.1902, 0.0133, 0.1158], ["H", "8f", 0.0445, 0.3639, 0.8628], ["H", "8f", 0.0434, 0.2863, 0.4954], ["H", "8f", 0.1244, 0.4308, 0.6404], ["H", "8f", 0.1637, 0.0472, 0.0042], ["H", "8f", 0.2109, 0.1656, 0.1703], ["H", "8f", 0.2208, 0.4121, 0.3742], ["O", "4e", 0, 0.2169, 0.25], ["N", "8f", 0.0848, 0.1004, 0.6762]], "relaxed_in": "r²SCAN+rVV10", "starting_structure": "a measured one from the Crystallography Open Database"}, "ground_state": {"method": "r²SCAN+rVV10", "program": "our DFT code", "energy_above_hull_meV_per_atom": 126, "magnetic_order": "none"}, "notes_on_the_results": {"notes": ["The remaining notes are on the crystal's structure and ground state.", "Its volume ends 10% smaller than in the measured structure from which it began. The calculation leaves out thermal and zero-point expansion.", "Another structure of this formula, a measured one (COD 1100992) in space group P2_1/c, made of separate C₅H₁₂ON₂ molecules whose atoms are bonded differently, lies 73 meV per atom below the crystal."]}, "run_times": {"this_property": ["Our DFT code, r²SCAN+rVV10 single point with Bader charges (40 atoms, 128 k-points): 16 s on 16 vCPUs (AMD EPYC)."]}}